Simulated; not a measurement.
{"formula": "Hf2Se3", "space_group": "C2/m", "property": "relaxed structure and formation energy", "method": {"name": "r²SCAN", "program": "dft", "known_error": "On compounds other than oxides and halides in our tests, it missed measured formation enthalpies by 0.06 eV per atom and volumes by 1.6% on average. Its competing phases and elements may have used any of our builds. Put on one zero, their energies agreed within 0.13 meV per atom in nine of ten, but about one magnetic run in fifty ended in another state."}, "notes": ["A learned potential took the relaxation's first steps, and DFT finished it. No distortion of lower symmetry was looked for, except any that an order of spins or orbitals brings, so the crystal may be unstable against one.", "The values with spin–orbit coupling rest on a further run, with no atom moved. All the others leave it out.", "The hull is built from a list of measured and predicted phases of these elements, in the same method. Most of those were relaxed by a learned potential and then loosely by DFT, which in a few left the potential's cell as it was.", "In our tests the cohesive energies of 22 transition metals missed by 0.4 eV per atom on average, and a compound carries its elements' errors in proportion.", "The states at the Fermi level are averaged over about 0.1 eV.", "A label such as Hf1 counts that element's sites, in the structure's order.", "The formation energy is relative to hcp Hf and trigonal Se."], "caution": "Some of these results are doubtful; see the notes after them.", "values": {"formation_energy_eV_per_atom": -1.428, "energy_above_hull_meV_per_atom": 37, "cohesive_energy_eV_per_atom": 5.49, "band_gap_eV": 0.0, "states_at_fermi_level_per_eV_per_atom": 0.43, "unenhanced_sommerfeld_coefficient_mJ_per_K2_per_mol_of_atoms": 1.01, "density_g_per_cm3": 8.77, "volume_Å3_per_atom": 22.5, "magnetic_order": "none", "formation_energy_with_spin_orbit_eV_per_atom": -1.423, "band_gap_with_spin_orbit_eV": 0.0, "states_at_fermi_level_with_spin_orbit_per_eV_per_atom": 0.44, "dimensions_of_bonding": 3, "is_polar": false, "nearest_neighbours_Å": {"Hf–Se": 2.63}, "neighbours": {"Hf1": "6 Se (2 at 2.64 and 4 at 2.72 Å) [HfSe₆ octahedron]", "Hf2": "6 Se (4 at 2.65 and 2 at 2.67 Å) [HfSe₆ octahedron]", "Hf3": "6 Se (2 at 2.63, 2 at 2.72 and 2 at 2.73 Å) [HfSe₆ octahedron, angles 87 to 96°]", "Se1": "4 Hf (1 at 2.64, 1 at 2.67 and 2 at 2.72 Å)", "Se2": "4 Hf at 2.63 to 2.73 Å"}, "shortest_distances_of_other_pairs_Å": {"Hf–Hf": 3.66}, "lowest_mixture_of_other_formulas": [{"formula": "HfSe2", "space_group": "P-3m1", "share_of_atoms": 0.6, "formation_energy_eV_per_atom": -1.554, "structure_is_from": "the Materials Project"}, {"formula": "HfSe", "space_group": "P-6m2", "share_of_atoms": 0.4, "formation_energy_eV_per_atom": -1.331, "structure_is_by_analogy": true}], "energy_above_that_mixture_meV_per_atom": 37}, "structure": {"cell": {"a": 6.463, "b": 11.173, "c": 6.591, "beta": 108.98}, "sites": [["Hf", "2a", 0, 0, 0], ["Hf", "2d", 0, 0.5, 0.5], ["Hf", "4g", 0, 0.3277, 0], ["Se", "4i", 0.245, 0, 0.7479], ["Se", "8j", 0.2497, 0.3303, 0.7368]], "relaxed_in": "r²SCAN", "before_relaxation": {"source": "a calculated one from the Alexandria database", "space_group": "C2/m", "cell": {"a": 6.444, "b": 11.155, "c": 6.646, "beta": 108.91}, "sites": [["Hf", "2a", 0, 0, 0], ["Hf", "2d", 0, 0.5, 0.5], ["Hf", "4g", 0, 0.329, 0], ["Se", "4i", 0.2415, 0, 0.7448], ["Se", "8j", 0.2498, 0.3294, 0.7353]]}}, "notes_on_the_results": {"notes": ["Through their 6 Se, Hf1 and Hf3 each share edges with 8 Hf, and corners with 2 Hf (Hf–Se–Hf 175 to 179°). Through its 6 Se, Hf2 shares edges with 6 Hf, and corners with 6 Hf (Hf–Se–Hf 175 to 179°).", "Another structure of this formula, one from the Materials Project in space group Cc, lies 19 meV per atom below the crystal. That structure has a formation energy of −1.447 eV per atom and 22.6 Å³ per atom, and is listed with 20 atoms in its primitive cell. On its own mesh of k-points, that structure's gap is zero in r²SCAN.", "No lower state came from starting with parallel or opposed spins."]}, "run_times": {"relaxation_and_ground_state": ["The learned potential PET-MAD, first guess at the structure, which DFT may not use (10 atoms): 13 s on 4 vCPUs (AMD EPYC).", "r²SCAN single point, 2 runs (10 atoms): 12 s (160 k-points, light settings) and 16 s (36 k-points, spin-polarised) on 4 vCPUs.", "r²SCAN single point, 10 runs: from 7 s (10 atoms, 160 k-points, spin-polarised, light settings) to 17 s (20 atoms, 80 k-points, spin-polarised, light settings) on 16 vCPUs, summing to 1.9 min.", "r²SCAN relaxation (10 atoms, 192 k-points, 6 steps): 18 s on 16 vCPUs (AMD EPYC).", "r²SCAN single point with band energies (10 atoms, 6×6×6 k-mesh, bands at 282 k-points): 23 s on 16 vCPUs (AMD EPYC).", "r²SCAN single point with density of states (10 atoms, 84 k-points, 672-point k-mesh for the density of states): 18 s on 16 vCPUs (Intel Xeon).", "r²SCAN+SOC single point with density of states (10 atoms, 84 k-points, 672-point k-mesh for the density of states): 39 s on 16 vCPUs (AMD EPYC).", "Together these used 59 vCPU-minutes."]}}